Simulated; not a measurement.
{"formula": "GaAl7N8", "space_group": "Cm", "property": "a dopant's or impurity's charge states, levels and formation energy", "of": {"defect": "Nb on Ga's site"}, "series": ["Guests on Ga's site in GaAl7N8 (Cm)", "Nb on Ga's site in different crystals"], "results": {"r²SCAN": {"method": {"name": "r²SCAN supercell at one k-point, searched from several starting structures in PBEsol, corrected for its size, and set against HSE06's band edges, with the energies of the states that are stable or nearly so from a larger supercell of 128 atoms", "program": "VASP 6.6.1 for the supercells and the alignment of the band edges, and our DFT code for the host's permittivities, gap in HSE06 and competing phases, with our own scripts for the search, the relaxations and the size correction", "known_error": "As it's run here, against 33 measured levels of 4d and 5d metals on a site (21 in Si or Ge), this method was 0.18 eV off on average, or 14% of the gap (35% at worst), and mostly too high, where guessing mid-gap is 26% off. Any that it didn't find in the gap (5) count as at its edge. That passed our mark. The tests of the method as it's run here weren't blind: the calculation, and our rules for which values count, were refined after results on those cases had been seen, though nothing was fitted to them. Formation energies were checked only for 8 interstitial 3d metals in Si, and were 0.43 eV (16%) from measured ones on average, and mostly too low.", "formation_energies": "They are VASP's, all raised by 0.01 eV, which is our DFT code's difference from it on single points at a charge of +2, each with its own elements. That is because VASP's PAW files here are lighter."}, "values": {"host_band_gap_in_HSE06_eV": 5.23, "stable_charges": [2, 1, 0, -1], "transition_levels": [{"charges": "+2/+1", "above_valence_band_eV": 2.87, "below_conduction_band_eV": 2.36}, {"charges": "+1/0", "above_valence_band_eV": 3.61, "below_conduction_band_eV": 1.62}, {"charges": "0/-1", "above_valence_band_eV": 5.07, "below_conduction_band_eV": 0.16}], "formation_energy_with_fermi_level_at_valence_band_top_eV": {"+2": -2.95, "+1": -0.09, "0": 3.52, "-1": 8.59, "-2": 14.48, "-3": 19.93}, "formation_energy_with_fermi_level_in_mid_gap_eV": 2.28, "growth_for_these_energies": {"favours_the_defect": "most", "chemical_potentials_from_elements_at_0_K_eV": {"Nb": -1.36, "Ga": -0.01}, "in_equilibrium_with": ["solid GaN from the Materials Project", "solid NbN from the Materials Project"]}, "unpaired_electrons": {"+2": 0, "+1": 1, "0": 2, "-1": 3}}, "bader_charges": {"method": "Bader's partition of r²SCAN's density in our DFT code, on VASP's structures and spins, in units of e. They are usually much smaller than formal charges.", "by_the_cell's_charge": {"+2": {"guest": 2.42, "atom_that_it_replaces": 1.65, "nearest_neighbours": [{"element": "N", "count": 4, "mean_charge": -2.11, "in_the_perfect_crystal": -2.29}]}, "+1": {"guest": 2.09, "atom_that_it_replaces": 1.65, "nearest_neighbours": [{"element": "N", "count": 4, "mean_charge": -2.21, "in_the_perfect_crystal": -2.29}]}, "0": {"guest": 1.73, "atom_that_it_replaces": 1.65, "nearest_neighbours": [{"element": "N", "count": 4, "mean_charge": -2.31, "in_the_perfect_crystal": -2.29}]}, "−1": {"guest": 1.3, "atom_that_it_replaces": 1.65, "nearest_neighbours": [{"element": "N", "count": 4, "mean_charge": -2.37, "in_the_perfect_crystal": -2.29}]}}}, "second_code": {"method": "Our DFT code repeated the stable states in r²SCAN as single points on VASP's structures and spins, with its own PAW files and its own energies of the elements. It then searched each for a lower electronic state, with the spin free and the atoms held. The structures, the band edges, any change in a larger supercell and any hydrogen-like estimate are taken from the first calculation, so those aren't checked.", "levels_above_valence_band": {"(+2/+1)": {"VASP_eV": 2.87, "dft_eV": 2.89, "difference_as_percent_of_the_gap": 0.4}, "(+1/0)": {"VASP_eV": 3.61, "dft_eV": 3.61, "difference_as_percent_of_the_gap": 0.0}, "(0/−1)": {"VASP_eV": 5.07, "dft_eV": 5.07, "difference_as_percent_of_the_gap": 0.0}}, "formation_energy_from_the_elements_in_mid_gap": {"VASP_eV": 0.92, "dft_eV": 0.92, "difference_as_percent": 0.7}, "search_by_charge": {"+2": "It found no state more than 0.05 eV lower.", "+1": "It found no state more than 0.05 eV lower.", "0": "It found no state more than 0.05 eV lower.", "−1": "It found no state more than 0.05 eV lower."}}, "g0w0": {"method": "Our DFT code ran G₀W₀ from r²SCAN, without spin–orbit coupling, on the host's own cell, with a k-mesh of 3×3×3, and on the defect's closed shells, with the supercell's 64 sites and one k-point. A closed shell's quasiparticle gives the level with the atoms held, and our own code corrects that for the cell's size, taking its charge as a point. VASP's energy of the relaxation that follows is added where an electron leaves, and subtracted where one arrives. A level that takes several electrons at once is the mean of its steps. These levels weren't converged in the cell's size or checked against measurements, and a d or f level can depend strongly on the functional from which G₀W₀ starts.", "host's_gap_eV": 5.96, "levels": {"(+2/+1)": {"r²SCAN's_level_as_percent_of_HSE06's_gap": 55, "G₀W₀'s_level_above_its_valence_band_eV": 3.04, "as_percent_of_its_gap": 51, "steps": [{"from_charge": 2, "to_charge": 1, "G₀W₀'s_level_with_the_atoms_held_eV": 3.68, "r²SCAN's_relaxation_energy_eV": 0.69, "change_in_a_larger_supercell_eV": 0.04}]}}}}, "HSE06": {"method": {"name": "HSE06 supercell at one k-point, with the atoms relaxed from where r²SCAN left them after a search in PBEsol, and also from where the other hybrid did, and corrected for its size, with r²SCAN's changes of energy in a larger supercell of 128 atoms", "program": "Our DFT code, after the semilocal runs in VASP 6.6.1, with our own scripts for the search, the relaxations and the size correction", "known_error": "As it's run here, against 33 measured levels of 4d and 5d metals on a site (21 in Si or Ge), this method was 0.12 eV off on average, or 10% of the gap (32% at worst), and mostly too high, where guessing mid-gap is 26% off. Any that it didn't find in the gap (6) count as at its edge. That passed our mark. The tests of the method as it's run here weren't blind: the calculation, and our rules for which values count, were refined after results on those cases had been seen, though nothing was fitted to them."}, "values": {"host_band_gap_eV": 5.23, "stable_charges": [2, 1, 0, -1], "transition_levels": [{"charges": "+2/+1", "above_valence_band_eV": 2.71, "below_conduction_band_eV": 2.51}, {"charges": "+1/0", "above_valence_band_eV": 3.5, "below_conduction_band_eV": 1.73}, {"charges": "0/-1", "above_valence_band_eV": 5.02, "below_conduction_band_eV": 0.21}], "capture_of_a_carrier": {"charge_before": 1, "captures": "hole", "zero_phonon_line_eV": 2.71, "relaxation_energy_eV": 0.79, "mean_phonon_energy_meV": 87, "huang_rhys_factor": 9.0, "classical_barrier_to_nonradiative_capture_eV": 1.18, "emission_peak_if_radiative_eV": 1.93, "emission_width_at_300_K_eV": 0.64}}}, "DD-RSH-CAM": {"method": {"name": "DD-RSH-CAM supercell at one k-point, with the atoms relaxed from where r²SCAN left them after a search in PBEsol, and corrected for its size, with r²SCAN's changes of energy in a larger supercell of 128 atoms", "program": "Our DFT code, after the semilocal runs in VASP 6.6.1, with our own scripts for the search, the relaxations and the size correction", "known_error": "As it's run here, against 31 measured levels of 4d and 5d metals on a site (21 in Si or Ge), this method was 0.17 eV off on average, or 13% of the gap (32% at worst), and mostly too high, where guessing mid-gap is 25% off. Any that it didn't find in the gap (6) count as at its edge. That passed our mark. It gave no value for 2 more. The tests of the method as it's run here weren't blind: the calculation, and our rules for which values count, were refined after results on those cases had been seen, though nothing was fitted to them."}, "values": {"host_band_gap_eV": 5.99, "stable_charges": [2, 1, 0, -1], "transition_levels": [{"charges": "+2/+1", "above_valence_band_eV": 3.21, "below_conduction_band_eV": 2.78}, {"charges": "+1/0", "above_valence_band_eV": 4.01, "below_conduction_band_eV": 1.98}, {"charges": "0/-1", "above_valence_band_eV": 5.6, "below_conduction_band_eV": 0.39}], "capture_of_a_carrier": {"charge_before": 1, "captures": "hole", "zero_phonon_line_eV": 3.21, "relaxation_energy_eV": 0.84, "mean_phonon_energy_meV": 89, "huang_rhys_factor": 9.4, "classical_barrier_to_nonradiative_capture_eV": 1.68, "emission_peak_if_radiative_eV": 2.37, "emission_width_at_300_K_eV": 0.66}}}}, "formation_energy_from_the_elements_in_mid_gap": {"about": "The guest comes from its element at 0 K, and any atom that it replaces returns to its own, so no compound limits their chemical potentials. The Fermi level is in the middle of HSE06's gap, and each method has its own lowest charge there. The elements have r²SCAN's structures and magnetic orders in each method, but for weak moments and moves worth under 0.05 eV, and any change that r²SCAN found in a larger supercell is added in each. Unless it's noted otherwise, the r²SCAN and rev-vdW-DF2 values are VASP's, shifted by our DFT code's difference from it on single points in r²SCAN. The HSE06 value comes from the same code and supercells as its levels, with no dispersion forces. The rev-vdW-DF2 value comes from single points in VASP on r²SCAN's structures and spins, at each charge within 0.5 eV of the lowest in r²SCAN. HSE06's and rev-vdW-DF2's formation energies haven't been checked against measurements. HSE06's value rests on elemental Nb, and a hybrid is poorly suited to a metal with partly filled d bands.", "r²SCAN": {"program": "VASP, shifted towards our DFT code", "charge": 2, "energy_eV": 0.92}, "HSE06": {"program": "our DFT code", "charge": 2, "energy_eV": 1.04, "by_charge_with_fermi_level_at_valence_band_top_eV": {"+2": -4.19, "+1": -1.48, "0": 2.03, "−1": 7.04}}, "rev-vdW-DF2": {"program": "VASP, shifted towards our DFT code", "charge": 2, "energy_eV": 1.09}, "agreement": {"on_the_sign": "they agree", "spread_eV": 0.17, "spread_as_percent_of_the_mean_size": 17}}, "explaining_quantities": {"about": "These are for the first supercell, and the charges that came out stable, except those whose energy is only an estimate. Each functional relaxes from the last one's structure, and stops once it's predicted to gain under 8 meV more (16 in r²SCAN, after its first step), so distances may be a few hundredths of an Å off its own minimum, or still the last one's. One k-point can split bonds that should be equal, by as much as 6% for a soft centre in a narrow gap, and so a splitting of that size doesn't show a real distortion. A guest's move off its site may be false too. Orbitals are Kohn–Sham ones at the supercell's one k-point, which misses the band edges, and count from that functional's own valence-band top with no correction for the cell's charge, so they aren't transition levels. The nearest atoms needn't all be bonded.", "host_band_edges_on_r²SCAN's_structure_with_the_mean_potentials_aligned": {"r²SCAN": {"valence_band_top_eV": 0.0, "conduction_band_bottom_eV": 4.48}, "HSE06": {"valence_band_top_eV": -0.63, "conduction_band_bottom_eV": 4.59}}, "host_static_permittivity_in_r²SCAN_principal_values": [8.0, 8.0, 9.3], "r²SCAN": {"moments_and_shares": "within VASP's atomic spheres", "nearest_atoms_of_the_replaced_atom_Å": {"N": [1.94, 1.94, 1.94, 1.95]}, "by_charge": {"+2": {"nearest_atoms_Å": {"N": [1.95, 1.95, 1.96, 1.97]}, "guest_off_its_site_Å": 0.05, "largest_move_of_a_host_atom_Å": 0.07, "the_cell's_moment_μB": 0, "highest_filled_orbital": {"eV": -0.32, "percent_on_the_guest": 0}, "lowest_empty_orbital": {"eV": 3.01, "percent_on_the_guest": 78}}, "+1": {"nearest_atoms_Å": {"N": [1.98, 2.0, 2.05, 2.09]}, "guest_off_its_site_Å": 0.16, "largest_move_of_a_host_atom_Å": 0.12, "the_cell's_moment_μB": 1, "moment_on_the_guest_μB": 0.71, "highest_filled_orbital": {"eV": 2.61, "percent_on_the_guest": 78}, "lowest_empty_orbital": {"eV": 3.27, "percent_on_the_guest": 80}}, "0": {"nearest_atoms_Å": {"N": [2.05, 2.05, 2.06, 2.22]}, "guest_off_its_site_Å": 0.27, "largest_move_of_a_host_atom_Å": 0.19, "the_cell's_moment_μB": 2, "moment_on_the_guest_μB": 1.34, "highest_filled_orbital": {"eV": 3.01, "percent_on_the_guest": 80}, "lowest_empty_orbital": {"eV": 4.63, "percent_on_the_guest": 66}}, "-1": {"nearest_atoms_Å": {"N": [2.09, 2.09, 2.14, 2.23]}, "guest_off_its_site_Å": 0.19, "largest_move_of_a_host_atom_Å": 0.24, "the_cell's_moment_μB": 3, "moment_on_the_guest_μB": 1.62, "highest_filled_orbital": {"eV": 3.46, "percent_on_the_guest": 53}, "lowest_empty_orbital": {"eV": 4.63, "percent_on_the_guest": 68}}}}, "HSE06": {"moments_and_shares": "Hirshfeld's and Voronoi's, in our DFT code", "nearest_atoms_of_the_replaced_atom_Å": {"N": [1.93, 1.93, 1.94, 1.95]}, "by_charge": {"+2": {"nearest_atoms_Å": {"N": [1.93, 1.93, 1.93, 1.94]}, "guest_off_its_site_Å": 0.05, "largest_move_of_a_host_atom_Å": 0.07, "the_cell's_moment_μB": 0, "highest_filled_orbital": {"eV": -0.33, "percent_on_the_guest": 0}, "lowest_empty_orbital": {"eV": 4.1, "percent_on_the_guest": 56}}, "+1": {"nearest_atoms_Å": {"N": [1.96, 1.97, 2.02, 2.07]}, "guest_off_its_site_Å": 0.16, "largest_move_of_a_host_atom_Å": 0.11, "the_cell's_moment_μB": 1, "moment_on_the_guest_μB": 0.71, "highest_filled_orbital": {"eV": 2.62, "percent_on_the_guest": 59}, "lowest_empty_orbital": {"eV": 4.42, "percent_on_the_guest": 57}}, "0": {"nearest_atoms_Å": {"N": [2.04, 2.04, 2.05, 2.22]}, "guest_off_its_site_Å": 0.27, "largest_move_of_a_host_atom_Å": 0.18, "the_cell's_moment_μB": 2, "moment_on_the_guest_μB": 1.4, "highest_filled_orbital": {"eV": 3.06, "percent_on_the_guest": 60}, "lowest_empty_orbital": {"eV": 5.53, "percent_on_the_guest": 37}}, "-1": {"nearest_atoms_Å": {"N": [2.08, 2.09, 2.14, 2.23]}, "guest_off_its_site_Å": 0.18, "largest_move_of_a_host_atom_Å": 0.24, "the_cell's_moment_μB": 3, "moment_on_the_guest_μB": 1.8, "highest_filled_orbital": {"eV": 3.79, "percent_on_the_guest": 35}, "lowest_empty_orbital": {"eV": 5.53, "percent_on_the_guest": 39}}}}, "DD-RSH-CAM": {"moments_and_shares": "Hirshfeld's and Voronoi's, in our DFT code", "nearest_atoms_of_the_replaced_atom_Å": {"N": [1.93, 1.93, 1.94, 1.95]}, "by_charge": {"+2": {"nearest_atoms_Å": {"N": [1.92, 1.93, 1.93, 1.94]}, "guest_off_its_site_Å": 0.05, "largest_move_of_a_host_atom_Å": 0.07, "the_cell's_moment_μB": 0, "highest_filled_orbital": {"eV": -0.34, "percent_on_the_guest": 0}, "lowest_empty_orbital": {"eV": 5.15, "percent_on_the_guest": 55}}, "+1": {"nearest_atoms_Å": {"N": [1.95, 1.97, 2.02, 2.07]}, "guest_off_its_site_Å": 0.15, "largest_move_of_a_host_atom_Å": 0.1, "the_cell's_moment_μB": 1, "moment_on_the_guest_μB": 0.73, "highest_filled_orbital": {"eV": 2.54, "percent_on_the_guest": 59}, "lowest_empty_orbital": {"eV": 5.46, "percent_on_the_guest": 56}}, "0": {"nearest_atoms_Å": {"N": [2.05, 2.04, 2.05, 2.21]}, "guest_off_its_site_Å": 0.24, "largest_move_of_a_host_atom_Å": 0.18, "the_cell's_moment_μB": 2, "moment_on_the_guest_μB": 1.44, "highest_filled_orbital": {"eV": 3.03, "percent_on_the_guest": 61}, "lowest_empty_orbital": {"eV": 6.53, "percent_on_the_guest": 35}}, "-1": {"nearest_atoms_Å": {"N": [2.08, 2.09, 2.14, 2.23]}, "guest_off_its_site_Å": 0.18, "largest_move_of_a_host_atom_Å": 0.23, "the_cell's_moment_μB": 3, "moment_on_the_guest_μB": 1.84, "highest_filled_orbital": {"eV": 4.02, "percent_on_the_guest": 35}, "lowest_empty_orbital": {"eV": 6.55, "percent_on_the_guest": 37}}}}}, "structure": {"host": {"relaxed_in": "r²SCAN", "relaxed_by": "our DFT code", "cell": {"a": 10.019, "b": 6.231, "c": 7.364, "beta": 132.87}, "sites": [["Ga", "2a", 0, 0, 0], ["Al", "2a", 0.0854, 0, 0.6667], ["Al", "2a", 0.5012, 0, 0.0005], ["Al", "2a", 0.5827, 0, 0.666], ["Al", "4b", 0.2511, 0.2502, 0.5008], ["Al", "4b", 0.3348, 0.2494, 0.1681], ["N", "2a", 0.3109, 0, 0.0007], ["N", "2a", 0.3929, 0, 0.6667], ["N", "2a", 0.8052, 0, 1], ["N", "2a", 0.8928, 0, 0.6602], ["N", "4b", 0.0613, 0.2506, 0.5008], ["N", "4b", 0.1471, 0.2548, 0.1709]], "starting_structure": "an ordered model of a disordered alloy, made by putting other elements into a structure from the Materials Project or the Crystallography Open Database and relaxing it with the learned potential PET-OMat"}, "defect_in_r²SCAN": {"supercell_vectors_Å": [[-5.009, -6.231, -5.396], [5.009, -6.231, 5.396], [-5.01, -6.231, 5.398]], "the_16_nearest_atoms_from_the_guest_by_charge_Å": {"+2": [["N", 0.57, -1.61, 0.93], ["N", 0.57, 1.62, 0.93], ["N", 0.58, 0.0, -1.87], ["N", -1.97, 0.01, 0.0], ["N", 3.01, 0.0, 0.0], ["Al", 2.53, -1.58, 0.92], ["Al", 2.53, 1.59, 0.92], ["Al", 2.54, 0.0, -1.83], ["Al", -2.58, -1.6, 0.94], ["Al", -0.06, -1.6, -2.74], ["Al", -0.06, -3.18, -0.02], ["Al", -2.58, 1.61, 0.94], ["Al", -0.06, -1.57, 2.77], ["Al", -0.06, 1.61, -2.75], ["Al", -2.59, 0.0, -1.86], ["Al", -0.06, 1.58, 2.77]], "+1": [["N", 0.47, 1.69, 0.92], ["N", 0.48, -1.72, 0.91], ["N", 0.51, -0.03, -1.98], ["N", -2.09, -0.01, -0.03], ["N", 2.88, -0.02, -0.04], ["Al", 2.41, 1.58, 0.89], ["Al", 2.4, -1.62, 0.89], ["Al", 2.41, -0.02, -1.89], ["Al", -0.16, 1.57, 2.72], ["Al", -0.16, -1.61, 2.7], ["Al", -0.16, 3.17, -0.06], ["Al", -0.16, 1.55, -2.78], ["Al", -0.16, -3.2, -0.06], ["Al", -2.67, 1.56, 0.88], ["Al", -0.16, -1.6, -2.78], ["Al", -2.66, -1.59, 0.87]], "0": [["N", 0.38, 1.74, 1.02], ["N", 0.38, -1.74, 1.02], ["N", 0.4, 0.0, -2.02], ["N", -2.22, 0.0, 0.0], ["N", 2.75, 0.0, 0.01], ["Al", 2.26, 1.61, 0.95], ["Al", 2.26, -1.61, 0.95], ["Al", 2.28, 0.0, -1.86], ["Al", -0.28, 3.16, 0.01], ["Al", -0.28, -3.16, 0.01], ["Al", -0.28, 1.57, -2.74], ["Al", -0.28, -1.57, -2.74], ["Al", -0.28, 1.59, 2.75], ["Al", -0.28, -1.59, 2.75], ["Al", -2.76, -1.55, 0.9], ["Al", -2.76, 1.54, 0.9]], "-1": [["N", 0.72, -0.22, -1.95], ["N", 0.7, 1.57, 1.19], ["N", -2.13, -0.18, 0.11], ["N", 0.63, -1.84, 1.09], ["Al", -0.03, 1.4, -2.52], ["Al", -0.02, 2.89, 0.08], ["Al", -2.52, 1.41, 1.0], ["Al", -2.54, -0.14, -1.7], ["N", 3.07, -0.15, 0.1], ["Al", 2.54, 1.43, 1.05], ["Al", 2.56, -0.17, -1.74], ["Al", -0.01, -1.75, -2.64], ["Al", 2.48, -1.72, 1.02], ["Al", 0.0, 1.43, 2.87], ["Al", -2.54, -1.73, 1.02], ["Al", -0.01, -3.28, 0.12]]}}}, "notes": {"on all the methods": ["Charges from +2 to −4 were calculated, in a supercell of 64 atoms whose images lie 9.6 Å apart. There, at one mean-value k-point, away from Γ, VASP relaxed 66 defect structures with PBEsol, and then, with r²SCAN, the best at each charge that the defect held. A relaxation stops, often at its first step in the second functional, once it is predicted to gain under 4 meV more in the first or 8 meV in the second (16 after its first step), and that gain is counted. One that runs out of steps may have up to 50 meV left. The size correction (after Kumagai and Oba) uses a static permittivity of 8.0 to 9.3 by axis. Of the structures in PBEsol, 16 began from random distortions, at charges of +2, +1, 0 and −1. Where PBEsol left other forms near the best there, the lowest few were relaxed in r²SCAN too. Last, four in PBEsol began from the best structure of a nearby charge. That stage, with its finds carried to nearby charges, lowered the first supercell's own state by 0.08 eV at −1.", "Only the nearest neighbours are listed, so longer bonds may be left out.", "Every value leaves out spin–orbit coupling, which in r²SCAN hardly changes the host's gap.", "The host was relaxed with its symmetry kept. On a coarser k-mesh that both codes took, VASP's gap with the supercell's PAW files differs from our DFT code's in HSE06 by −0.008 eV (−0.2%), and in DD-RSH-CAM by −0.045 eV (−0.7%). The conduction-band bottom is set by our DFT code's gap, so depths below it from VASP's cells would change by as much against VASP's own.", "DD-RSH-CAM's share of exact exchange comes from the electronic permittivity in r²SCAN, and wasn't made self-consistent. Fitted to the screening in the random-phase approximation on r²SCAN's bands, its inverse range is 1.44 Å⁻¹.", "The search can still miss a lower structure. In 91 settled defects of a random sample, twelve further random starting structures at each charge that they held lowered the least energy at some Fermi level by over 0.1 eV in 11, in r²SCAN's first supercell. The median of those falls was 0.4 eV (17% of the gap), and the largest 1.9 eV. Counting unstable charges too, 27 of 424 states fell by over 0.1 eV. This record's values include no such further random structures.", "At a charge of −1, the stage with random starts replaced the search's earlier state, for a gain of under 0.5 eV. That earlier state didn't go on to any larger supercell or hybrid, where it could be the lower. ", "To scale any error here, 0.1 eV is 1.9% of this crystal's gap in HSE06. The tests and other runs of ours that the methods' notes cite mostly used earlier builds of the programs."], "on r²SCAN": ["Aligned by the mean electrostatic potential, HSE06's valence-band top lies 0.63 eV below r²SCAN's, and its conduction-band bottom 0.11 eV above r²SCAN's, whose gap is 4.48 eV with the supercell's settings. Unless it is said below, a deep level stays put while those edges move, so its depth changes by that edge's shift.", "With r²SCAN, VASP also relaxed the states that are stable or nearly so in a larger supercell, of 128 atoms whose images lie 11.8 Å apart, and corrected them likewise. That changed their energies by 0.00 eV at +2, +0.04 eV at +1, +0.05 eV at 0 and +0.07 eV at −1. The results include those changes, while the structures and the relaxation that follows a capture are the first cell's. Any other charge takes the change of the nearest one that was repeated. Counting from the valence-band top, the first cell alone gave (+2/+1) at 2.82 eV; (+1/0) at 3.60 eV; (0/−1) at 5.05 eV.", "At a charge of +2, it has 4 N at 1.96 Å, where Ga had 4 N at 1.94 Å. At a charge of +1, with one unpaired electron and 90% of the atoms' spin on one Nb, it has 4 N at 1.98 to 2.09 Å, where Ga had 4 N at 1.94 Å. At a charge of 0, with two unpaired electrons and 91% of the atoms' spin on one Nb, it has 4 N at 2.05 to 2.22 Å, where Ga had 4 N at 1.94 Å, and lies 0.3 Å off the site. At a charge of −1, with three unpaired electrons and 82% of the atoms' spin on one Nb, it has 4 N at 2.09 to 2.23 Å, where Ga had 4 N at 1.94 Å.", "These energies put the crystal 2 meV per atom above its competing phases of other formulas, which is within the functional's error, so it is taken as level with them, which narrows the chemical potentials' range or fixes them.", "Of that relaxation, 0.22 eV is the correction for the cell's size, mostly for the ions' polarisation beyond it. The motion and its forces are only those within the cell. By the forces that set off that motion, the phonons' mean energy is 86 meV, and so the Huang–Rhys factor is 9.7. That makes the band 0.63 eV wide at half its height in the cold, and 0.65 eV at 300 K. The two states' parabolas cross 1.2 eV up, which is the classical barrier to capture without light. Any error in HSE06's gap passes into these energies. Stiff modes rule the phonons' mean energy, so the Huang–Rhys factor is a lower bound. This isn't the light of a transition within Nb's own d or f shells, which wasn't calculated. In our tests of an earlier version of this method in GaN, emission peaks were 0.15 to 0.9 eV too low, or 4 to 26% of its gap.", "Where Nb has a partly filled d or f shell, its levels are less sure, since r²SCAN misplaces such a shell.", "With the Fermi level at the valence-band top, the formation energy is 26.68 eV at a charge of −4. By these runs that charge is never stable, and in a larger cell the defect may not keep it.", "N₂ is taken as no richer than at 1000 K and 1 bar, and all else is at 0 K. With the Fermi level less than 1.48 eV above the valence-band top its energy is below zero, so it would form until it had pushed the Fermi level back.", "The size correction reaches 1.5 eV in the first supercell, so the energy at a charge of −3 is less sure. HSE06 often makes so wide a gap too narrow, by a few tenths of an eV or, in the widest, by over 2 eV, so levels may lie further from one edge or both than is given, and one just inside the true gap may be missed. The edges' error also passes into the formation energies of charged states, and of those with a shallow or localised carrier.", "The chemical potentials rest on energies at 0 K in r²SCAN, by our DFT code, of the elements, the host and any competing phases, each relaxed within its symmetry and searched for lower magnetic states in small cells. Those phases were picked from lists of known and predicted crystals by earlier calculations and learned potentials' estimates, so one may have been missed. Unmeasured cells that seem to be only the host with a little of the guest weren't counted.", "The formation energy depends only on the difference between the two chemical potentials, and other pairs may give the same."], "on HSE06": ["Our DFT code then relaxed the perfect cell and nine of the defect's structures in HSE06, on the same lattice. The perfect cell's atoms moved by up to 0.01 Å, which gained 0.01 eV, and the defect's structures were given the same moves beforehand. The valence-band top and the gap of 5.23 eV are HSE06's by our DFT code for the crystal's own cell, whose atoms were relaxed likewise, but on a k-mesh and with its symmetry kept. That hardly changed the gap.", "At each structure's end our DFT code searched for a lower electronic state, with the net spin free. The atoms were held in that search, so it can miss a state that is lower only once they have moved. For the states that count it found none more than 0.03 eV lower.", "At a charge of −2 the defect was also relaxed from the structure and spin that it has in DD-RSH-CAM, which gave the state that counts, whose gain on relaxing is from there.", "With r²SCAN, VASP also relaxed the states that are stable or nearly so in a larger supercell, of 128 atoms whose images lie 11.8 Å apart, and corrected them likewise. That changed their energies by 0.00 eV at +2, +0.04 eV at +1, +0.05 eV at 0 and +0.07 eV at −1. HSE06 wasn't run in that cell, and its energies at those charges are given the same changes. Any other charge takes the change of the nearest one that was repeated.", "As the Fermi level rises through the gap, the defect's charge goes from +2 to +1, then 0, then −1. (+2/+1) lies 2.71 eV above the valence-band top and 2.51 eV below the conduction-band bottom. (+1/0) lies 3.50 eV above the valence-band top and 1.73 eV below the conduction-band bottom. (0/−1) lies 5.02 eV above the valence-band top and 0.21 eV below the conduction-band bottom.", "At a charge of +2, it has 4 N at 1.93 Å, where Ga had 4 N at 1.93 Å. At a charge of +1, with one unpaired electron and 72% of the atoms' spin on one Nb, it has 4 N at 1.96 to 2.07 Å, where Ga had 4 N at 1.93 Å. At a charge of 0, with two unpaired electrons and 70% of the atoms' spin on one Nb, it has 4 N at 2.04 to 2.22 Å, where Ga had 4 N at 1.93 Å, and lies 0.3 Å off the site. At a charge of −1, with three unpaired electrons and 60% of the atoms' spin on one Nb, it has 4 N at 2.08 to 2.23 Å, where Ga had 4 N at 1.93 Å.", "The defect's own relaxation in HSE06 gained 0.03 eV at +2, 0.02 eV at +1, 0.01 eV at 0, 0.01 eV at −1, 0.00 eV at −2, 0.01 eV at −3 and 0.03 eV at −4.", "At a charge of +1 the defect can capture a hole from the valence-band top, which frees 2.71 eV. The atoms then move, by 1.3 amu^½ Å in mass-weighted distance, and give 0.79 eV to phonons, so the emission peaks at 1.93 eV. Of that relaxation, 0.23 eV is the correction for the cell's size, mostly for the ions' polarisation beyond it. The motion and its forces are only those within the cell. By the forces that set off that motion, the phonons' mean energy is 87 meV, and so the Huang–Rhys factor is 9.0. That makes the band 0.62 eV wide at half its height in the cold, and 0.64 eV at 300 K. The two states' parabolas cross 1.2 eV up, which is the classical barrier to capture without light. Any error in HSE06's gap passes into these energies. Stiff modes rule the phonons' mean energy, so the Huang–Rhys factor is a lower bound. This isn't the light of a transition within Nb's own d or f shells, which wasn't calculated. This hybrid's light, as it's calculated here, wasn't checked against measurement.", "Where Nb has a partly filled d or f shell, its levels are less sure, since its starting structures and spins come from semilocal functionals, and a hybrid too can misplace such a shell.", "HSE06 often makes so wide a gap too narrow, by a few tenths of an eV or, in the widest, by over 2 eV, so levels may lie further from one edge or both than is given, and one just inside the true gap may be missed."], "on DD-RSH-CAM": ["Our DFT code then relaxed the perfect cell and nine of the defect's structures in DD-RSH-CAM, on the same lattice. The perfect cell's atoms moved by up to 0.01 Å, which gained 0.00 eV, and the defect's structures were given the same moves beforehand. The valence-band top and the gap of 5.99 eV are DD-RSH-CAM's by our DFT code for the crystal's own cell, whose atoms were relaxed likewise, but on a k-mesh and with its symmetry kept. That hardly changed the gap. DD-RSH-CAM's share of exact exchange falls from 100% at short range to 23% at long range, which is the inverse of the crystal's electronic permittivity, and is half way between at 0.3 Å.", "At each structure's end our DFT code searched for a lower electronic state, with the net spin free. The atoms were held in that search, so it can miss a state that is lower only once they have moved. At a charge of −2 the state that counts is that search's, with four unpaired electrons, and lies 0.36 eV below the state with two unpaired electrons from which the search began, which is part of its gain on relaxing.", "With r²SCAN, VASP also relaxed the states that are stable or nearly so in a larger supercell, of 128 atoms whose images lie 11.8 Å apart, and corrected them likewise. That changed their energies by 0.00 eV at +2, +0.04 eV at +1, +0.05 eV at 0 and +0.07 eV at −1. DD-RSH-CAM wasn't run in that cell, and its energies at those charges are given the same changes. Any other charge takes the change of the nearest one that was repeated.", "As the Fermi level rises through the gap, the defect's charge goes from +2 to +1, then 0, then −1. (+2/+1) lies 3.21 eV above the valence-band top and 2.78 eV below the conduction-band bottom. (+1/0) lies 4.01 eV above the valence-band top and 1.98 eV below the conduction-band bottom. (0/−1) lies 5.60 eV above the valence-band top and 0.39 eV below the conduction-band bottom.", "That puts (+2/+1) 2.36 eV, (+1/0) 1.62 eV and (0/−1) 0.16 eV below HSE06's conduction-band bottom.", "At a charge of +2, it has 4 N at 1.93 Å, where Ga had 4 N at 1.94 Å. At a charge of +1, with one unpaired electron and 73% of the atoms' spin on one Nb, it has 4 N at 1.95 to 2.07 Å, where Ga had 4 N at 1.94 Å. At a charge of 0, with two unpaired electrons and 72% of the atoms' spin on one Nb, it has 4 N at 2.04 to 2.21 Å, where Ga had 4 N at 1.94 Å. At a charge of −1, with three unpaired electrons and 61% of the atoms' spin on one Nb, it has 4 N at 2.08 to 2.23 Å, where Ga had 4 N at 1.94 Å.", "The defect's own relaxation in DD-RSH-CAM gained 0.05 eV at +2, 0.04 eV at +1, 0.01 eV at 0, 0.01 eV at −1, 0.65 eV at −2, 0.02 eV at −3 and 0.03 eV at −4.", "At a charge of +1 the defect can capture a hole from the valence-band top, which frees 3.21 eV. The atoms then move, by 1.3 amu^½ Å in mass-weighted distance, and give 0.84 eV to phonons, so the emission peaks at 2.37 eV. Of that relaxation, 0.23 eV is the correction for the cell's size, mostly for the ions' polarisation beyond it. The motion and its forces are only those within the cell. By the forces that set off that motion, the phonons' mean energy is 89 meV, and so the Huang–Rhys factor is 9.4. That makes the band 0.64 eV wide at half its height in the cold, and 0.66 eV at 300 K. The two states' parabolas cross 1.7 eV up, which is the classical barrier to capture without light. Any error in DD-RSH-CAM's gap passes into these energies. Stiff modes rule the phonons' mean energy, so the Huang–Rhys factor is a lower bound. This isn't the light of a transition within Nb's own d or f shells, which wasn't calculated. This hybrid's light, as it's calculated here, wasn't checked against measurement.", "Where Nb has a partly filled d or f shell, its levels are less sure, since its starting structures and spins come from semilocal functionals, and a hybrid too can misplace such a shell."]}, "run_times": ["HSE06 single point, with a search for lower states, in our DFT code, 2 runs (64 atoms): 50 to 99 s each on 8 vCPUs (AMD EPYC).", "HSE06 relaxation, with a search for lower states, in our DFT code, 10 runs (64 atoms): 53 to 979 s each on 8 vCPUs (AMD EPYC, Intel Xeon).", "HSE06 band edges of the host in our DFT code (16 atoms): 16 s on 16 vCPUs (AMD EPYC).", "HSE06 relaxation of the host's own cell in our DFT code (16 atoms): 155 s on 8 vCPUs (Intel Xeon).", "HSE06 band edges of the host in our DFT code (16 atoms): 84 s on 8 vCPUs (Intel Xeon).", "DD-RSH-CAM single point, with a search for lower states, in our DFT code, 2 runs (64 atoms): 112 to 124 s each on 8 vCPUs (AMD EPYC, Intel Xeon).", "DD-RSH-CAM relaxation, with a search for lower states, in our DFT code, 10 runs (64 atoms): 70 to 2,304 s each on 8 vCPUs (AMD EPYC, Intel Xeon).", "DD-RSH-CAM band edges of the host in our DFT code (16 atoms): 28 s on 16 vCPUs (AMD EPYC).", "DD-RSH-CAM relaxation of the host's own cell in our DFT code (16 atoms): 94 s on 8 vCPUs (AMD EPYC).", "DD-RSH-CAM band edges of the host in our DFT code (16 atoms): 79 s on 8 vCPUs (AMD EPYC).", "HSE06 single point of a reference in our DFT code, 2 runs (1 to 4 atoms): 21 to 38 s each on 8 vCPUs (AMD EPYC).", "r²SCAN single point, with a search for lower states, in our DFT code, 5 runs (64 atoms): 20 to 171 s each on 8 vCPUs (AMD EPYC, Intel Xeon).", "r²SCAN single point of a reference in our DFT code, 2 runs (1 to 4 atoms): 4 to 9 s each on 8 vCPUs (AMD EPYC, Intel Xeon).", "G₀W₀ of the host in our DFT code (16 atoms): 24 s on 16 vCPUs (AMD EPYC).", "G₀W₀ of a doped supercell in our DFT code (64 atoms): 24 s on 16 vCPUs (AMD EPYC)."]}